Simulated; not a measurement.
{"formula": "La6SbP2Se3", "space_group": "C2/m", "property": "optical response and colour of a metal", "method": {"name": "r²SCAN+rVV10", "program": "dft", "known_error": "In our tests on 21 metals, its reflectance near 633 nm missed the measured one by 4 percentage points in the median, but by 19 to 28 in copper, TiN and AuAl₂, and in an earlier test by 38 in VN."}, "notes": ["The spectrum is that of independent particles, without local fields or spin–orbit coupling. The free electrons' damping isn't calculated, but taken as 0.1 eV. The transitions between bands are smeared by 0.1 eV, and their lifetimes, which would smooth peaks and dips, are left out.", "A reflectance is a flat surface's at normal incidence, and the colour is that of its mirror reflection in daylight. They and ε are means over polarisations. The film is free-standing and has that mean ε, and the sunlight is AM1.5G. The sphere is far smaller than the wavelength, and a value for a range is a mean over photon energy.", "r²SCAN+rVV10 misplaces the f levels of La, so the transitions from or to them are unreliable.", "The lowest plasmon is taken as the first energy at which ε₁ rises through zero with an ε₂ under 2, or under 5 if that zero is sharp. The strongest peak of energy loss can lie far higher."], "structure": {"cell": {"a": 18.956, "b": 4.334, "c": 8.731, "beta": 103.24}, "sites": [["La", "4i", 0.1709, 0, 0.1004], ["La", "4i", 0.1711, 0, 0.5747], ["La", "4i", 0.4941, 0, 0.7384], ["Sb", "2a", 0, 0, 0], ["P", "4i", 0.332, 0, 0.6646], ["Se", "2c", 0, 0, 0.5], ["Se", "4i", 0.3359, 0, 0.1667]], "relaxed_in": "r²SCAN+rVV10", "starting_structure": "a calculated one from the Alexandria database"}, "values": {"unscreened_plasma_energy_of_free_electrons_eV": 3.31, "least_unscreened_plasma_energy_over_polarisations_eV": 2.87, "polarisation_of_plasmon_and_onset": "in the direction in which the crystal conducts best", "lowest_plasmon_eV": 1.45, "interband_onset_eV": null, "width_of_clear_window_above_plasmon_eV": 0.24, "reflectance_percent": {"450 nm": 28, "550 nm": 26, "633 nm": 20, "650 nm": 19}, "permittivity_at_633_nm": {"ε1": 6.1, "ε2": 2.2}, "interband_ε2": {"0.5 eV": 23, "0.75 eV": 5.5, "1 eV": 2.1, "1.25 eV": 1.1, "1.5 eV": 0.66, "2 eV": 2.3, "3 eV": 5.6, "5 eV": 7.5}, "colour_CIELAB": {"L*": 57, "a*": -6, "b*": -4, "C*": 8}, "sunlight_absorbed_by_an_opaque_piece_percent": 60, "daylight_through_a_10_nm_film_percent": 63, "width_of_hyperbolic_range_eV": 0.0, "absorption_of_a_small_sphere_in_water_um2_per_um3": {"400 to 700 nm": 9.5, "700 to 1350 nm": 20}, "mean_interband_ε2_from_800_to_2500_nm": 4.3}, "ground_state": {"method": "r²SCAN+rVV10", "program": "dft", "energy_above_hull_meV_per_atom": 23, "magnetic_order": "none"}, "notes_on_the_results": {"notes": ["The free electrons' plasma energy is 3.31 eV (3.6 along b, 3.5 along a and 2.9 perpendicular to the ab plane). The plasmon is given for light polarised in the direction in which the crystal conducts best. With the transitions between bands, the lowest plasmon lies at 1.45 eV, where that polarisation's ε₁ rises through zero and ε₂, with the free electrons' part, is 0.92.", "Up to 8 eV, the mean ε₂ of the transitions between bands has a local peak of 8.8 at 4.5 eV. For light polarised in the direction in which the crystal conducts best, the ε₂ of the transitions between bands is already over 1 at 0.3 eV, the lowest energy that is looked at, so no onset is given. But it falls under 1 higher up. Counting only energies below 5 eV, it stays there longest from 1.07 eV, and that stretch ends at 1.69 eV. It stays under 1 from the plasmon up to 1.69 eV, which is a clear window of 0.24 eV.", "Between 0.5 and 5 eV, a small sphere of it in water absorbs with its most prominent peak at 1.26 eV, where its cross-section for each volume is 86 μm² per μm³ and ε is −3.5 + 1.3i for the polarisation that absorbs most. The sphere's plasmon needs ε₁ near −3.5 and a small ε₂.", "From 6.59 eV to 6.91 eV, ε₁ is negative for one polarisation and positive for another. But to count as hyperbolic it has to be larger in size than ε₂ in both, and no such range is 0.05 eV wide. Within that stretch it comes nearest at 6.82 eV, where ε is −0.99 + 8.1i at 50° from c and 1.1 + 8.5i at 37° from a."]}, "run_times": {"this_property": ["r²SCAN+rVV10 single point with independent-particle optics (12 atoms, 200 k-points, 100-point k-mesh for the optics, 238 bands, k·p interpolation between the k-points): 1.8 min on 16 vCPUs (AMD EPYC)."]}}